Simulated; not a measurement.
{"formula": "BaMg2Si2O7", "space_group": "C2/c", "property": "elastic stiffness", "method": {"name": "r²SCAN, from the stresses under strains of about 1% with the atoms relaxed, at 0 K", "program": "dft", "known_error": "In our tests of r²SCAN on semiconductors and insulators without moments, the bulk modulus was typically 6% from the measured one (167 crystals), and the shear modulus 4%, mostly too high (57)."}, "notes": ["The constants are the independent ones, in Voigt's notation, with x along a and y in the plane of a and b.", "The first three moduli are a polycrystal's, as Hill's means of Reuss's and Voigt's bounds, and they give the sound speeds and the Debye temperature. The hydrostatic bulk modulus is a single crystal's, in the limit of zero pressure. The minimum conductivity is Cahill's estimate of what vibrations alone would carry in the same solid fully disordered, at high temperature, and isn't the crystal's.", "An elastically stable crystal can still have unstable vibrations.", "The remaining notes are on the crystal's structure and ground state.", "The gap in r²SCAN is typically 20 to 30% too narrow, by our tests."], "structure": {"cell": {"a": 7.245, "b": 12.688, "c": 13.755, "beta": 90.21}, "sites": [["Ba", "8f", 0.1996, 0.0179, 0.1204], ["Mg", "4e", 0, 0.2293, 0.25], ["Mg", "4e", 0, 0.7691, 0.25], ["Mg", "8f", 0.0391, 0.235, 0.5095], ["Si", "8f", 0.1762, 0.3957, 0.6207], ["Si", "8f", 0.2142, 0.3729, 0.1337], ["O", "8f", 0.0049, 0.3204, 0.8654], ["O", "8f", 0.0762, 0.2741, 0.1138], ["O", "8f", 0.0911, 0.483, 0.1204], ["O", "8f", 0.1148, 0.1158, 0.9408], ["O", "8f", 0.1704, 0.1151, 0.2957], ["O", "8f", 0.222, 0.1418, 0.7536], ["O", "8f", 0.2514, 0.1394, 0.486]], "relaxed_in": "r²SCAN", "starting_structure": "a measured one from the Crystallography Open Database"}, "values": {"bulk_modulus_GPa": 69.4, "shear_modulus_GPa": 42.7, "young_modulus_GPa": 106, "poisson_ratio": 0.24, "elastically_stable": true, "elastic_constants_GPa": {"C11": 98.1, "C12": 27.4, "C13": 58.3, "C22": 124, "C23": 56.8, "C33": 140, "C44": 61.2, "C55": 48.9, "C66": 39.0, "C15": -0.2, "C25": -2.4, "C35": 4.0, "C46": -1.5}, "density_g_per_cm3": 3.72, "hydrostatic_bulk_modulus_GPa": 67.0, "bulk_modulus_bounds_GPa": [67.0, 71.9], "shear_modulus_bounds_GPa": [41.0, 44.4], "universal_anisotropy_index": 0.49, "bulk_over_shear_modulus": 1.62, "young_moduli_along_x_y_z_GPa": [73.6, 100, 90.5], "linear_compressibilities_along_x_y_z_per_TPa": [7.62, 5.62, 1.69], "longitudinal_sound_speed_km_per_s": 5.83, "transverse_sound_speed_km_per_s": 3.39, "mean_sound_speed_km_per_s": 3.76, "debye_temperature_K": 474, "minimum_lattice_thermal_conductivity_W_per_m_K": 1.3}, "ground_state": {"method": "r²SCAN", "program": "dft", "energy_above_hull_meV_per_atom": 3, "magnetic_order": "none"}, "run_times": {"this_property": ["r²SCAN relaxation in a fixed cell for the elastic constants, 9 runs (48 atoms, 32 k-points): from 23 s (5 steps) to 80 s (7 steps) on 16 vCPUs (AMD EPYC), summing to 6.6 min."]}}